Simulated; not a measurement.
{"formula": "FeBr2", "space_group": "P-3m1", "property": "relaxed structure and ground state", "method": {"name": "B3LYP", "program": "dft", "in_general": "The crystal is relaxed with density functional theory in a plane-wave PAW code, using B3LYP, a hybrid functional that was fitted to molecules, with a fifth of exact exchange, with spin. DFT starts from a learned potential's guess (PET-MAD or PET-OMat) where that lies near the starting structure, and from the starting structure too where the guess goes far. A few collinear magnetic orders are tried wherever a moment survives, and the relaxation keeps the starting symmetry unless such an order lowers it. All this is at 0 K, for perfectly ordered crystals, without zero-point energy, spin–orbit coupling, a Hubbard U or long-range dispersion forces. Here r²SCAN relaxes each crystal first and searches its magnetic orders. B3LYP then relaxes it again on a coarser k-mesh, and its energy is corrected to the usual mesh by the change that r²SCAN shows between the two. In HSE06, where we tested it, that leaves an error of about 2 meV per atom in an insulator, and up to 20 in a metal. Where both functionals give a crystal no moments and a gap of over 0.15 eV, and r²SCAN shows that the coarser mesh displaces its structure, that is corrected in the same way."}, "caution": "Some of these results are doubtful; see the notes after them.", "structure": {"cell": {"a": 3.871, "c": 8.95}, "sites": [["Fe", "1a", 0, 0, 0], ["Br", "2d", "1/3", "2/3", 0.1656]], "relaxed_in": "B3LYP", "starting_structure": "a measured one from the Crystallography Open Database", "before_relaxation": {"space_group": "P-3m1", "cell": {"a": 3.776, "c": 6.227}, "sites": [["Fe", "1a", 0, 0, 0], ["Br", "2d", "1/3", "2/3", 0.2381]]}}, "values": {"volume_Å3_per_atom": 38.72, "density_g_per_cm3": 3.08, "formation_energy_eV_per_atom": -0.977, "band_gap_eV": 3.46, "least_direct_gap_eV": 3.46, "magnetic_order": "antiferromagnetic", "net_spin_moment_μB_per_formula_unit": 0.0, "largest_atomic_spin_moment_μB": 3.62}, "measured": ["Measured at an unlisted temperature: a = 3.776 Å and c = 6.227 Å (Zeitschrift für Kristallographie - New Crystal Structures 216, 510, 2001; COD 8101148). The relaxed volume is 51.0% larger. In the measured cell, the relaxed fractional coordinates put the farthest atom 0.45 Å from its measured place."], "notes_on_the_results": {"notes": ["Relaxed FeBr₂: space group P-3m1, 3 atoms in the primitive cell, 38.72 Å³ per atom, 3.08 g/cm³", "Neighbours: Fe has 6 Br at 2.68 Å [FeBr₆ octahedron]. Br has 3 Fe at 2.68 Å. The shortest Fe–Fe distance is 3.87 Å.", "The strongest bonds, judged by their lengths, form layers, and the shortest contact between those is Br–Br at 6.39 Å.", "DFT ends in this structure both from the starting structure and from a learned potential's guess. Those two relaxations were in r²SCAN, from whose result B3LYP went on.", "Formation energy: −0.977 eV per atom, from ferromagnetic bcc Fe (space group Im-3m) and solid Br₂ (space group Cmce).", "Magnetism: undecided, since the states that were compared may fill their orbitals differently. The results here are for the one that ends lowest, which is antiferromagnetic, with no net moment. That doubt is from r²SCAN's search. Spins are opposed in 2/3 of the Fe–Fe pairs at 3.87 Å. The moments within atomic spheres, whose radii are about 0.4 of each atom's shortest bond and so grow with it, are Fe ±3.62 μB. r²SCAN searched the magnetic orders from 12 collinear starts, and its best with opposed spins was then relaxed in B3LYP, as were parallel spins. In B3LYP it lies 1.8 meV per Fe below them, give or take 12 on these k-meshes, which is too little to rank them. The order that can't be ranked against this one has a net moment. So that difference isn't given as the energy between orders.", "The d or f electrons can settle in several states. Started from orbitals that a U had ordered, they end 6 meV per atom lower than from the usual start, before B3LYP moves any atom, and that state is given. The U itself isn't in the result.", "This state strains the crystal by up to 1.8% and shifts atoms by up to 0.02 Å, which is averaged out in the structure above. Before that averaging, Fe has 6 Br (2 at 2.66, 2 at 2.67 and 2 at 2.71 Å).", "r²SCAN had relaxed the crystal to 26.48 Å³ per atom.", "Band gap (B3LYP): 3.46 eV, direct. That is in the zone of the magnetic cell, which is 4 times as large as the crystal's primitive cell and folds its bands. On this structure r²SCAN's gap is 0.91 eV, and direct."], "on_the_method": {"caveats": ["Its layers, chains or molecules are all but unbound in this functional, so its volume probably depends on where the relaxation stopped."]}}, "run_times": {"this_calculation": ["r²SCAN single point, 19 runs: from 4 s (3 atoms, 144 k-points, spin-polarised) to 41 s (6 atoms, 144 k-points, spin-polarised, light settings) on 4 vCPUs, summing to 4.9 min.", "r²SCAN single point, 3 runs (spin-polarised): from 13 s (12 atoms, 72 k-points, light settings) to 28 s (3 atoms, 1,734 k-points) on 16 vCPUs, summing to 61 s.", "r²SCAN relaxation, 3 runs (3 atoms, spin-polarised): from 15 s (240 k-points, 5 steps) to 2.4 min (576 k-points, 11 steps) on 4 vCPUs, summing to 3.0 min.", "r²SCAN relaxation, 7 runs (spin-polarised): from 31 s (6 atoms, 560 k-points, 2 steps) to 1.9 min (12 atoms, 72 k-points, 15 steps) on 16 vCPUs, summing to 7.5 min.", "B3LYP single point, 5 runs (spin-polarised): from 32 s (3 atoms, 192 k-points) to 15 min (12 atoms, 48 k-points) on 16 vCPUs (AMD EPYC), summing to 27 min.", "PBEsol+U single point, 8 runs (spin-polarised): from 1 s (3 atoms, 36 k-points) to 7 s (12 atoms, 9 k-points) on 4 vCPUs, summing to 29 s.", "PBEsol+U search for the lowest filling of the orbitals, 2 runs (spin-polarised, light settings): 20 s (12 atoms, 9 k-points) and 23 s (3 atoms, 36 k-points) on 4 vCPUs (Intel Xeon).", "B3LYP relaxation, 4 runs (spin-polarised): from 90 s (3 atoms, 72 k-points, 2 steps) to 3.4 h (12 atoms, 48 k-points, 19 steps) on 16 vCPUs, summing to 3.9 h.", "r²SCAN single point with band energies, 2 runs (12 atoms, 90 k-points, spin-polarised): 20 s (bands at 5 k-points) and 38 s (bands at 89 k-points) on 16 vCPUs (Intel Xeon).", "B3LYP single point with band energies (12 atoms, 18 k-points, bands at 1 k-point, spin-polarised): 6.5 min on 16 vCPUs (AMD EPYC).", "Together these used 75 vCPU-hours."]}}